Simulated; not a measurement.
{"formula": "Si", "space_group": "P6_3/mmc", "property": "quasiparticle band gap", "method": {"name": "G₀W₀ from r²SCAN, without phonons or spin–orbit coupling", "program": "dft", "known_error": "In our tests on 44 semiconductors without heavy atoms, none an oxide, G₀W₀ from r²SCAN missed the measured band gap by 0.15 eV on average, and was more often too wide."}, "notes": ["Those differ slightly, which adds to the error of any difference between the runs, and can by itself fail a check.", "The DFT code gives the quasiparticle levels, and our own scripts extrapolate them in plane waves and k-points and interpolate them onto a denser mesh of k-points."], "caution": "The crystal's structure or ground state is in some doubt; see the notes after the results.", "structure": {"cell": {"a": 3.833, "c": 6.341}, "sites": [["Si", "4f", "1/3", "2/3", 0.0631]], "relaxed_in": "r²SCAN", "starting_structure": "a calculated one from the Materials Project"}, "values": {"band_gap_eV": 1.15, "gap_type": "indirect", "valence_top_at": "Γ", "conduction_bottom_at": "M", "least_direct_gap_eV": 1.87, "least_direct_gap_at": "Γ", "numerical_error_eV": 0.05, "quasiparticle_weight_at_valence_top": 0.77, "quasiparticle_weight_at_conduction_bottom": 0.79, "gap_between_the_same_states_in_r²SCAN_eV": 0.61, "gap_between_the_same_states_with_bare_exchange_eV": 5.4}, "measured": ["Measured: band gap 1.2 eV (4-layer polytype, optical transmission).", "Measured: optical gap 1.2 eV (4H, single crystal).", "Measured on Si (diamond, Fd-3m): smallest direct gap 3.4 eV (approximate).", "Measured on Si (phase not stated): smallest direct gap 3.4 eV (4 K)."], "ground_state": {"method": "r²SCAN", "program": "dft", "energy_above_hull_meV_per_atom": 13, "band_gap_eV": 0.61, "magnetic_order": "none"}, "notes_on_the_results": {"notes": ["On 240 k-points, with the screening and the empty bands cut off at 100 eV, G₀W₀'s gap is an unconverged 0.95 eV. Extrapolating the mesh, from 108 and 240 points, changes that by +0.01 eV. Extrapolating the basis, by runs with harder PAW files and cutoffs of up to 400 eV on a coarser mesh, and by a remainder that is fitted to higher cutoffs in small cells, changes it by +0.19 eV. The numerical error is about ±0.05 eV, mostly from the basis.", "The remaining notes are on the crystal's structure and ground state.", "Another structure of this formula, a measured one (COD 4104917) in space group Fd-3m, lies 13 meV per atom below the crystal."]}, "run_times": {"this_property": ["G₀W₀@r²SCAN quasiparticle energies with their ground state, 3 runs (4 atoms, 191 bands, 100 eV screening cutoff): from 5 s (2×2×2 k-mesh) to 30 s (240 k-points) on 4 vCPUs (AMD EPYC), summing to 52 s.", "G₀W₀@r²SCAN quasiparticle energies with their ground state, 3 runs (4 atoms, 2×2×2 k-mesh): from 17 s (396 bands, 165 eV screening cutoff) to 7.9 min (1,473 bands, 400 eV screening cutoff) on 4 vCPUs (AMD EPYC), summing to 9.2 min.", "r²SCAN single point with band energies (4 atoms, 320 k-points, bands at 35 k-points): 6 s on 4 vCPUs (AMD EPYC).", "Together these used 41 vCPU-minutes."]}}